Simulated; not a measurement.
{"reaction": "[Bi(H₂O)₈]³⁺ + C₆H₄O₂²⁻ ⇌ [Bi(C₆H₄O₂)(H₂O)₃]⁺ + 5 H₂O", "what": "Binding of C₆H₄O₂²⁻, to give Bi(III) with 1 × catecholate, at a net charge of +1", "ligand": {"name": "catecholate", "as_a_neutral_molecule": "C₆H₆O₂", "SMILES_without_its_movable_protons,_and_with_its_donors_numbered": "[O-:1]c1ccccc1[O-:2]"}, "about": "An equilibrium in water at 25 °C and infinite dilution, of the sort that decides what wet etches, cleans and polishes dissolve and keep in solution. A complex here has one central atom, and is given in its lowest form found, with whatever number of bound waters that has. Ions and ligands are crossed to fill series, so many of these species would really precipitate, polymerise or react further, or form too slowly to be seen, and none of that is considered.", "series": ["Binding of C₆H₄O₂²⁻, to give M(III) with 1 × catecholate, at a net charge of +1", "Binding of L, with a charge of −2, to give Bi(III) with 1 × L, at a net charge of +1", "Binding of C₆H₄O₂²⁻, to give Bi(III) with n × catecholate, at a net charge of +3 − 2n"], "method": {"solvent": "There are two models of the water, both inside a continuum. The fuller one gives each solute 12 explicit outer waters, beyond any that are bound to its centre. The other has no outer waters. The continuum has no hydrogen bonds, and hydrates small or highly charged ions too weakly, so without outer waters a reaction that neutralises charge is often too favourable by many powers of ten.", "structures": "The learned potential OrbMol-v2, with a cheap continuum and corrections from DFT, searched the number of bound waters, the donors, the protons' places, the shape and the conformation. The lowest forms were then relaxed in B3LYP-D4 by PySCF, in C-PCM water with SMD's radii, with def2-SVP on H to F, def2-TZVP on heavier atoms (less the main groups' f functions), and diffuse functions on N, chalcogens and halogens. They were ranked by their free energy in ωB97M-V, the main method, less 8 kJ/mol for each bound water, which is our estimate of its gain from outer waters. The lowest was given outer waters, as were any close second and any likely form with one or two more bound waters, which may last only among outer ones. The lowest of those was then taken, by that method and the potential's vibrations, or by DFT's own where those were in doubt. It's used in every method. The model with no outer waters uses the form from which that cluster was begun, which needn't be its own lowest. Except under its clusters, a species is described below as it is with no outer waters.", "outer_waters": "The learned potential searched about 250 arrangements of the outer waters on that form, and B3LYP-D4 relaxed the whole of the likeliest cluster in which the solute keeps its protons and ligands. Its vibrations are from one-sided differences of DFT's forces, less the potential's estimate of their anharmonic error. A solute X has the chemical potential of X(H₂O)₁₂, less that of (H₂O)₁₂ at a twelfth of the liquid's concentration. One minimum so stands for the liquid's many arrangements. Bound waters may come off as it relaxes, which leaves more than 12 outer ones, and those further ones are subtracted at water's own chemical potential. The solute's conformation isn't searched again among the waters, so it may keep an inner hydrogen bond that they would really open. A free ligand, or an ion with only water's ligands, usually has the mean of two or three independent searches. Any CCSD(T) value with outer waters is ωB97M-V's, plus what CCSD(T) changes in the reaction without them, in which each proton is for this counted as H₃O⁺ less H₂O. There is none if a species has another form among the waters.", "free_energies": "All methods share the terms for nuclear motion: a rigid rotor with B3LYP-D4's unscaled harmonic vibrations, from differences of its forces, with Grimme's free-rotor entropy for modes under about 100 cm⁻¹. Small imaginary wavenumbers, which waters' nearly free turns often give, count as real. The terms include the spin's multiplicity and the symmetry number, which for a complex and its clusters is that of its donors on the nearest ideal polyhedron, halved if it's chiral and its ligand isn't. A linear complex has the whole molecule's, if that is larger. Other forms, conformers and orbital degeneracy aren't counted. Solutes are at 1 mol/L, and water is the pure liquid.", "energies": "Final energies are single points by PySCF, in the def2-TZVPD basis with density fitting, in SMD's continuum of water at 25 °C, with SMD18's radii for Br and I and at least 2 Å for each metal. Elements past Kr have def2's scalar-relativistic core potentials, and there is no other relativity, no spin–orbit coupling and no counterpoise correction. The second continuum is C-PCM, with 1.2 times the van der Waals radii (1.32 Å for H, and at least 2.4 Å for metals) and no surface tensions. The values in a vacuum are on the same structures. There most ions with two or more negative charges don't bind their last electrons, which only the basis holds in. CCSD(T) is a composite estimate of its basis limit in a vacuum, with ωB97M-V's solvation energy added: Hartree–Fock in quadruple zeta, MP2's correlation extrapolated from triple and quadruple zeta (both by PySCF), and Psi4's DLPNO-CCSD(T) less its local MP2 in triple zeta, with its normal cut-offs, but for a tight one on pairs and looser ones on triples. The bases are jun-cc-pV(n+d)Z for H, B to F and Al to Cl, cc-pwCVnZ for the d block, and aug-cc-pwCVnZ less its highest diffuse shell for the heavier p block, with core potentials from Cu on. The d block's outer cores and the heavier p block's d shells are correlated, and other cores are frozen. On 14 small reactions of ours, the local approximation was 0.014 eV (0.6% of their mean size) from canonical CCSD(T) on average, and at most 0.04 eV (3%), and bound every complex a little too weakly.", "water": "With outer waters, a water molecule's chemical potential is the step from (H₂O)₁₂ to (H₂O)₁₃, by the means of about 16 searches of each. Without them, it's that of one molecule in the continuum, at 55.34 mol/L.", "properties": "Charges, spins and Wiberg's bond orders are of ωB97M-V's orbitals in SMD, in intrinsic atomic orbitals that are built on the free atoms' Hartree–Fock orbitals. The frontier levels are that calculation's too, where the lowest empty one is often a diffuse state, and the dipole is about the centre of mass.", "tests": "Of 464 species that were searched again with twice the starts, 13 came out over 14 kJ/mol lower with outer waters, which is 2.5 powers of ten in a constant, and 13 as much higher. The largest fall was 25 kJ/mol. Of 925 searches of outer waters on ions that had several, 1 ended over 25 kJ/mol above their middle one, or the lower of two. Such a stray is left out, but wouldn't be noticed in a complex with a ligand, which nearly always has only one. In 189 reactions with no outer waters, ωB97M-V/def2-QZVPPD was 2.9 kJ/mol from the main method on average (4.2% of their free energies' mean size). In 189 reactions with no outer waters, ωB97M-V by Psi4 was 0.9 kJ/mol from the main method on average (1.3% of their free energies' mean size).", "runs": "The runs below include those on rival forms, whose warnings needn't apply to the forms that are used."}, "results": [{"model": "with 12 outer waters", "equation": "[Bi(H₂O)₈]³⁺ + C₆H₄O₂²⁻ ⇌ [Bi(C₆H₄O₂)(H₂O)₃]⁺ + 5 H₂O", "known_error": "Against 553 binding constants that were measured, or follow from measured constants, ωB97M-V's values with 12 outer waters were 2.5 powers of ten off on average (50% of their mean size), with a mean error of +1.8. The other methods' average misses were: PBE0-D3(BJ) 3.3, r²SCAN-D4 2.9, CCSD(T) 2.5 (on 131). Between like-charged cases that differ only in the ion or the ligand, the 2741 changes were off by 67% of their measured mean size, and 92% of the 1754 of a power of ten or more had the right sign. Within one oxidation state, the 2708 changes were off by 67% of their measured mean size, and 92% of the 1736 of a power of ten or more had the right sign. The check of ωB97M-V, whose marks were 2 powers of ten, 50% and 85%, was missed. For the 172 with a ligand that we class, like this one, as binding by two donors, the mean error was +2.3, with a standard deviation of 1.8. For the 22 with this case's charges, the mean error was +1.6, with a standard deviation of 1.7. For the 3 with this ion, the mean error was +3.4. For the 9 with this ligand, the mean error was +2.7, with a standard deviation of 2.2.", "scatter": "Independent searches of one solute's outer waters scatter by about 6 kJ/mol, which here is a standard deviation of about 1.4 in the value.", "log₁₀ K of binding": {"ωB97M-V": 22.4, "PBE0-D3(BJ)": 24.3, "r²SCAN-D4": 20.3, "CCSD(T)": 27.2}, "agreement": "The 4 methods agree in sign, and span 6.9, or 31% of ωB97M-V's value. They share the structures and the model of the water, whose errors aren't in that spread."}, {"model": "with no outer waters", "equation": "[Bi(H₂O)₈]³⁺ + C₆H₄O₂²⁻ ⇌ [Bi(C₆H₄O₂)(H₂O)₃]⁺ + 5 H₂O", "known_error": "Against 553 binding constants that were measured, or follow from measured constants, ωB97M-V's values with no outer waters were 9.3 powers of ten off on average (185% of their mean size), with a mean error of +9.3. The other methods' average misses were: PBE0-D3(BJ) 10.0, r²SCAN-D4 10.1, LC-ωPBE-D3(BJ) 10.4, CCSD(T) 9.1 (on 188). Between like-charged cases that differ only in the ion or the ligand, the 2741 changes were off by 121% of their measured mean size, and 93% of the 1754 of a power of ten or more had the right sign. Within one oxidation state, the 2708 changes were off by 120% of their measured mean size, and 93% of the 1736 of a power of ten or more had the right sign. The check of ωB97M-V, whose marks were 2 powers of ten, 50% and 85%, was missed. For the 172 with a ligand that we class, like this one, as binding by two donors, the mean error was +9.8, with a standard deviation of 4.6. For the 22 with this case's charges, the mean error was +14.4, with a standard deviation of 6.3. For the 3 with this ion, the mean error was +9.9. For the 9 with this ligand, the mean error was +15.7, with a standard deviation of 6.3.", "log₁₀ K of binding": {"ωB97M-V": 43.4, "PBE0-D3(BJ)": 43.2, "r²SCAN-D4": 40.8, "LC-ωPBE-D3(BJ)": 45.8, "CCSD(T)": 48.2}, "agreement": "The 5 methods agree in sign, and span 7.4, or 17% of ωB97M-V's value. They share the structures and the model of the water, whose errors aren't in that spread.", "in_another_continuum": {"ωB97M-V in C-PCM": 56.4}}], "free_energy's_parts_kJ_per_mol": {"ωB97M-V energy in a vacuum": -2401.6, "ωB97M-V SMD solvation": 2246.4, "B3LYP-D4 nuclear motion, with spin and symmetry": -92.4, "total with no outer waters": -247.6, "ωB97M-V change to the model with outer waters": 119.9, "total with 12 outer waters": -127.7}, "species": [{"species": "[Bi(H₂O)₈]³⁺", "spin": "singlet", "coordination_number": 8, "shape": "square antiprismatic", "bonds_to_the_centre": [{"donor": "H₂O", "B3LYP-D4_lengths_Å": [2.504, 2.509, 2.511, 2.514, 2.514, 2.516, 2.525, 2.53], "ωB97M-V_bond_orders": [0.24, 0.24, 0.23, 0.23, 0.23, 0.23, 0.23, 0.23]}], "ωB97M-V_charges_e": {"Bi": 1.86, "H₂O, on average": 0.14}, "most_positive_proton": {"on": "O", "ωB97M-V_charge_e": 0.435, "B3LYP-D4_bond_length_Å": 0.972}, "ωB97M-V_levels_eV": {"highest filled": -11.112, "lowest empty": 0.342}, "ωB97M-V_dipole_D": 4.78, "ωB97M-V_SMD_solvation_energy_kJ_per_mol": -1848.2, "CCSD_T1_diagnostic": 0.0111, "B3LYP-D4_zero_point_energy_kJ_per_mol": 506.8, "B3LYP-D4_symmetric_stretch_of_the_bonds_to_the_centre_cm⁻¹": 307, "symmetry_number": 8, "searched": {"relaxations by the learned potential": 264, "constitutions ranked by DFT": 14, "forms that DFT began to relax": 6}, "other_forms": [{"form": "[Bi(H₂O)₉]³⁺", "spin": "singlet", "shape": "tricapped trigonal prismatic", "donors": {"H₂O": 9}, "free_energy_above_it_with_no_outer_waters_kJ_per_mol": {"ωB97M-V": 1.1, "PBE0-D3(BJ)": 6.5, "r²SCAN-D4": 0.2, "LC-ωPBE-D3(BJ)": 7.2}}, {"form": "[Bi(H₂O)₇]³⁺", "spin": "singlet", "shape": "capped trigonal prismatic", "donors": {"H₂O": 7}, "free_energy_above_it_with_no_outer_waters_kJ_per_mol": {"ωB97M-V": 16.7, "PBE0-D3(BJ)": 12.4, "r²SCAN-D4": 18.5, "LC-ωPBE-D3(BJ)": 12.3}}], "forms_compared_with_outer_waters": {"about": "Each is from its own search, and as DFT left it. Their free energies are by ωB97M-V and the learned potential's vibrations, and are unsure by about 10 kJ/mol. ", "forms": [{"form": "[Bi(H₂O)₈]³⁺", "spin": "singlet", "shape": "square antiprismatic", "donors": {"H₂O": 8}, "free_energy_kJ_per_mol": 0}, {"form": "[Bi(H₂O)₈]³⁺", "spin": "singlet", "shape": "dodecahedral", "donors": {"H₂O": 8}, "free_energy_kJ_per_mol": 7}]}, "its_clusters_with_outer_waters": [{"hydrogen_bonds_given_to_the_outer_waters": 15, "hydrogen_bonds_taken_from_them": 6, "ωB97M-V_charge_on_them_e": 0.73, "B3LYP-D4_bonds_to_the_centre_Å": {"H₂O": [2.469, 2.471, 2.498, 2.564, 2.564, 2.583, 2.588, 2.599]}, "ωB97M-V_chemical_potential_less_that_with_no_outer_waters_kJ_per_mol": -25.7}, {"hydrogen_bonds_given_to_the_outer_waters": 16, "hydrogen_bonds_taken_from_them": 6, "ωB97M-V_charge_on_them_e": 0.73, "B3LYP-D4_bonds_to_the_centre_Å": {"H₂O": [2.464, 2.497, 2.508, 2.54, 2.566, 2.571, 2.582, 2.61]}, "ωB97M-V_chemical_potential_less_that_with_no_outer_waters_kJ_per_mol": -30.3}]}, {"species": "C₆H₄O₂²⁻", "spin": "singlet", "ωB97M-V_most_negative_donor's_charge_e": -0.92, "ωB97M-V_levels_eV": {"highest filled": -6.271, "lowest empty": 1.374}, "ωB97M-V_dipole_D": 12.17, "ωB97M-V_SMD_solvation_energy_kJ_per_mol": -926.7, "CCSD_T1_diagnostic": 0.017, "B3LYP-D4_zero_point_energy_kJ_per_mol": 218.0, "symmetry_number": 2, "searched": {"relaxations by the learned potential": 132, "constitutions ranked by DFT": 1, "forms that DFT began to relax": 3}, "its_clusters_with_outer_waters": [{"hydrogen_bonds_given_to_the_outer_waters": 0, "hydrogen_bonds_taken_from_them": 6, "ωB97M-V_charge_on_them_e": -0.68, "ωB97M-V_chemical_potential_less_that_with_no_outer_waters_kJ_per_mol": -67.7}, {"hydrogen_bonds_given_to_the_outer_waters": 0, "hydrogen_bonds_taken_from_them": 6, "ωB97M-V_charge_on_them_e": -0.68, "ωB97M-V_chemical_potential_less_that_with_no_outer_waters_kJ_per_mol": -67.4}, {"hydrogen_bonds_given_to_the_outer_waters": 0, "hydrogen_bonds_taken_from_them": 6, "ωB97M-V_charge_on_them_e": -0.65, "ωB97M-V_chemical_potential_less_that_with_no_outer_waters_kJ_per_mol": -65.4}]}, {"species": "[Bi(C₆H₄O₂)(H₂O)₃]⁺", "spin": "singlet", "coordination_number": 5, "shape": "irregular, and nearest to square pyramidal", "opposite_each_other": ["H₂O and H₂O", "H₂O and phenolic O of C₆H₄O₂"], "bonds_to_the_centre": [{"donor": "phenolic O of C₆H₄O₂", "B3LYP-D4_lengths_Å": [2.153, 2.189], "ωB97M-V_bond_orders": [0.62, 0.57]}, {"donor": "H₂O", "B3LYP-D4_lengths_Å": [2.497, 2.499, 2.569], "ωB97M-V_bond_orders": [0.25, 0.25, 0.2]}], "ωB97M-V_charges_e": {"Bi": 1.79, "C₆H₄O₂": -1.2, "H₂O, on average": 0.14}, "most_positive_proton": {"on": "O", "ωB97M-V_charge_e": 0.436, "B3LYP-D4_bond_length_Å": 0.973}, "ωB97M-V_levels_eV": {"highest filled": -7.902, "lowest empty": 0.449}, "ωB97M-V_dipole_D": 12.7, "ωB97M-V_SMD_solvation_energy_kJ_per_mol": -374.4, "CCSD_T1_diagnostic": 0.0151, "B3LYP-D4_zero_point_energy_kJ_per_mol": 415.0, "symmetry_number": 1, "searched": {"relaxations by the learned potential": 352, "constitutions ranked by DFT": 53, "forms that DFT began to relax": 14}, "other_forms": [{"form": "[Bi(C₆H₄O₂)(H₂O)₅]⁺", "spin": "singlet", "shape": "pentagonal bipyramidal", "donors": {"phenolic O of C₆H₄O₂": 2, "H₂O": 5}, "free_energy_above_it_with_no_outer_waters_kJ_per_mol": {"ωB97M-V": 6.2, "PBE0-D3(BJ)": 8.3, "r²SCAN-D4": 2.1, "LC-ωPBE-D3(BJ)": 12.5}}, {"form": "[Bi(C₆H₄O₂)(H₂O)₄]⁺", "spin": "singlet", "shape": "octahedral", "donors": {"phenolic O of C₆H₄O₂": 2, "H₂O": 4}, "free_energy_above_it_with_no_outer_waters_kJ_per_mol": {"ωB97M-V": 6.2, "PBE0-D3(BJ)": 6.5, "r²SCAN-D4": 4.1, "LC-ωPBE-D3(BJ)": 9.1}}], "B3LYP-D4_harmonic_wavenumbers_cm⁻¹": "35 46 61 65 74 76 84 88 90 135 196 205 208 230 254 256 321 389 442 444 471 474 529 540 542 546 575 617 632 755 762 804 870 874 953 995 1043 1110 1145 1210 1278 1283 1356 1477 1504 1564 1570 1571 1620 1633 3174 3182 3190 3197 3727 3728 3741 3805 3806 3820", "B3LYP-D4_atoms_Å": "Bi 0.000 0.000 0.000; O -1.866 0.161 1.063; C -2.906 0.563 0.292; C -4.193 0.717 0.816; C -5.242 1.133 -0.015; C -5.005 1.395 -1.369; C -3.718 1.245 -1.902; C -2.662 0.831 -1.081; O -1.401 0.673 -1.542; H -4.362 0.509 1.875; H -6.246 1.251 0.401; H -5.822 1.719 -2.018; H -3.518 1.446 -2.958; O 0.249 2.399 0.649; O -0.754 -2.365 -0.282; O 0.498 -0.745 2.408; H -0.508 2.692 1.186; H 1.034 2.558 1.201; H -0.582 -2.713 -1.174; H -1.717 -2.440 -0.156; H -0.173 -0.424 3.034; H 1.344 -0.404 2.742", "forms_compared_with_outer_waters": {"about": "Each is from its own search, and as DFT left it. Their free energies are by ωB97M-V and the learned potential's vibrations, and are unsure by about 10 kJ/mol. ", "forms": [{"form": "[Bi(C₆H₄O₂)(H₂O)₃]⁺", "spin": "singlet", "shape": "square pyramidal", "donors": {"phenolic O of C₆H₄O₂": 2, "H₂O": 3}, "free_energy_kJ_per_mol": 0}, {"form": "[Bi(C₆H₄O₂)(H₂O)₅]⁺", "spin": "singlet", "shape": "capped trigonal prismatic", "donors": {"phenolic O of C₆H₄O₂": 2, "H₂O": 5}, "free_energy_kJ_per_mol": 2}]}, "its_clusters_with_outer_waters": [{"hydrogen_bonds_given_to_the_outer_waters": 6, "hydrogen_bonds_taken_from_them": 5, "ωB97M-V_charge_on_them_e": 0.2, "B3LYP-D4_bonds_to_the_centre_Å": {"phenolic O of C₆H₄O₂": [2.197, 2.256], "H₂O": [2.409, 2.438, 2.484]}, "ωB97M-V_chemical_potential_less_that_with_no_outer_waters_kJ_per_mol": -20.1}], "the_first_cluster's_B3LYP-D4_atoms_Å": "Bi 0.000 0.000 0.000; O -2.009 0.372 0.808; C -2.789 1.196 0.064; C -4.048 1.607 0.513; C -4.822 2.470 -0.277; C -4.337 2.918 -1.509; C -3.074 2.511 -1.961; C -2.294 1.654 -1.180; O -1.054 1.255 -1.551; H -4.410 1.246 1.478; H -5.805 2.788 0.078; H -4.939 3.590 -2.125; H -2.680 2.860 -2.918; O 0.548 2.147 0.946; O -0.978 -2.117 -0.709; O 0.106 -0.988 2.276; H -0.247 2.718 1.142; H 1.076 2.131 1.785; H -1.158 -2.174 -1.691; H -1.843 -2.255 -0.238; H -0.496 -0.453 2.865; H 1.028 -0.853 2.640; O -1.420 -2.258 -3.339; H -1.210 -1.355 -3.694; H -0.792 -2.857 -3.770; O -0.961 0.312 -4.087; H -0.084 0.500 -4.454; H -0.953 0.710 -3.180; O -0.746 2.927 4.117; H -1.007 3.401 3.301; H -1.179 2.046 4.017; O 1.751 2.221 3.380; H 0.884 2.514 3.776; H 2.379 2.943 3.538; O -3.076 -1.675 4.667; H -2.574 -2.324 4.122; H -4.004 -1.798 4.415; O -1.527 3.785 1.496; H -1.424 4.422 0.739; H -2.356 3.312 1.316; O 2.525 -0.392 3.224; H 2.734 -0.773 4.090; H 2.323 0.560 3.396; O -1.140 5.335 -0.687; H -0.593 6.118 -0.528; H -0.577 4.731 -1.235; O -1.504 -3.163 2.939; H -0.770 -2.553 2.702; H -1.116 -4.048 3.009; O -1.792 0.462 3.515; H -2.097 0.518 2.580; H -2.354 -0.222 3.953; O -3.153 -2.169 0.909; H -2.900 -1.228 1.022; H -2.686 -2.629 1.641; O 0.340 3.538 -2.151; H -0.100 2.678 -1.943; H 1.221 3.466 -1.755"}], "run_times": ["a search by a learned potential (OrbMol-v2, with a cheap continuum), with single points by B3LYP-D4 in C-PCM water in PySCF, 4 runs (3 to 28 atoms): 18 to 777 s each on 8 vCPUs (AMD EPYC).", "relaxation of the likeliest forms by B3LYP-D4 in C-PCM water, in PySCF, 3 runs (25 to 28 atoms): 264 to 1,050 s each on 8 vCPUs (AMD EPYC, Intel Xeon).", "a search by a learned potential (OrbMol-v2, with a cheap continuum), with single points and forces by B3LYP-D4 in C-PCM water in PySCF, 2 runs (28 to 34 atoms): 463 to 1,294 s each on 8 vCPUs (AMD EPYC).", "relaxation of the likeliest forms by B3LYP-D4 in C-PCM water, in PySCF, 2 runs (3 to 12 atoms): 17 to 85 s each on 4 vCPUs (AMD EPYC).", "vibrations by B3LYP-D4 in C-PCM water, in PySCF, 2 runs (3 to 12 atoms): 5 to 221 s each on 4 vCPUs (AMD EPYC).", "def2-TZVPD single points in PySCF, in four functionals in SMD water, and in ωB97M-V also in C-PCM and a vacuum, 9 runs (3 to 28 atoms): 11 to 861 s each on 4 vCPUs (AMD EPYC, Intel Xeon).", "vibrations by B3LYP-D4 in C-PCM water, in PySCF, 6 runs (22 to 28 atoms): 353 to 1,101 s each on 16 vCPUs (AMD EPYC, Intel Xeon).", "a search of outer waters by a learned potential (OrbMol-v2, with a cheap continuum), 10 runs (48 to 67 atoms): 1,015 to 1,553 s each on 32 vCPUs (AMD EPYC, Intel Xeon).", "relaxation with outer waters by B3LYP-D4 in C-PCM water, in PySCF, 8 runs (48 to 64 atoms): 545 to 1,197 s each on 16 vCPUs (AMD EPYC, Intel Xeon).", "def2-TZVPD single points in PySCF, in three functionals in SMD water, 7 runs (58 to 67 atoms): 803 to 2,705 s each on 32 vCPUs (AMD EPYC, Intel Xeon).", "vibrations with outer waters by B3LYP-D4 in C-PCM water, in PySCF, 15 runs (48 to 61 atoms): 985 to 2,196 s each on 32 vCPUs (AMD EPYC, Intel Xeon).", "def2-TZVPD single points in PySCF, in three functionals in SMD water, 3 runs (48 atoms): 778 to 1,150 s each on 16 vCPUs (AMD EPYC, Intel Xeon).", "relaxation of the likeliest forms by B3LYP-D4 in C-PCM water, in PySCF (31 atoms): 697 s on 16 vCPUs (AMD EPYC).", "def2-TZVPD single points in PySCF, in four functionals in SMD water, and in ωB97M-V also in C-PCM and a vacuum, 5 runs (25 to 28 atoms): 618 to 951 s each on 8 vCPUs (AMD EPYC, Intel Xeon).", "a search for forms with more bound waters by a learned potential (OrbMol-v2, with a cheap continuum), with single points by B3LYP-D4 in C-PCM water in PySCF (31 atoms): 151 s on 8 vCPUs (AMD EPYC).", "relaxation with outer waters by B3LYP-D4 in C-PCM water, in PySCF, 2 runs (64 to 67 atoms): 1,268 to 3,118 s each on 32 vCPUs (AMD EPYC, Intel Xeon)."]}